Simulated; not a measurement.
{"formula": "C13H14FNO2S2Si", "space_group": "P-1", "property": "band gap", "method": {"name": "HSE06, without phonons or spin–orbit coupling, but for the values that name the coupling", "program": "dft", "known_error": ""}, "notes": ["Coordinates of k are in the reciprocal axes of the conventional cell."], "values": {"band_gap_eV": 3.83, "gap_type": "direct", "valence_top_at": "zone-boundary point k = (0, 0, 0.5)", "conduction_bottom_at": "zone-boundary point k = (0, 0, 0.5)", "least_direct_gap_eV": 3.83, "band_gap_with_spin_orbit_eV": 3.83}, "structure": {"cell": {"a": 6.926, "b": 8.569, "c": 13.303, "alpha": 74.7, "beta": 75.69, "gamma": 87.06}, "sites": [["N", "2i", 0.1007, 0.3421, 0.1549], ["H", "2i", 0.0831, 0.8082, 0.1148], ["H", "2i", 0.0759, 0.1471, 0.6806], ["H", "2i", 0.1113, 0.9473, 0.7525], ["H", "2i", 0.1775, 0.2212, 0.9791], ["H", "2i", 0.1871, 0.3232, 0.4853], ["H", "2i", 0.1669, -0.0012, 0.6108], ["H", "2i", 0.3357, 0.6725, 0.4271], ["H", "2i", 0.3877, 0.8703, 0.1925], ["H", "2i", 0.3864, 0.2355, 0.8201], ["H", "2i", 0.4296, 0.7302, 0.0489], ["H", "2i", 0.3849, 0.0217, 0.8742], ["H", "2i", 0.4137, 0.3852, 0.5797], ["H", "2i", 0.4644, 0.7283, 0.5116], ["H", "2i", 0.4695, 0.3701, 0.1141], ["Si", "2i", 0.4317, 0.0997, 0.6756], ["C", "2i", 0.0032, 0.3989, 0.2337], ["C", "2i", 0.0284, 0.6838, 0.9026], ["C", "2i", 0.0245, 0.2547, 0.0069], ["C", "2i", 0.1215, 0.7614, 0.0442], ["C", "2i", 0.1432, 0.2751, 0.4254], ["C", "2i", 0.1729, 0.0423, 0.6801], ["C", "2i", 0.2295, 0.6431, 0.8641], ["C", "2i", 0.2818, 0.1621, 0.3864], ["C", "2i", 0.3193, 0.7179, 0.0062], ["C", "2i", 0.3768, 0.6599, 0.9156], ["C", "2i", 0.3994, 0.0631, 0.3581], ["C", "2i", 0.4552, 0.1223, 0.8077], ["C", "2i", 0.4803, 0.7114, 0.4314], ["O", "2i", 0.0186, 0.4384, 0.6268], ["O", "2i", 0.3198, 0.5182, 0.2633], ["S", "2i", 0.1213, 0.4604, 0.3205], ["S", "2i", 0.2508, 0.5734, 0.7513], ["F", "2i", 0.0471, 0.7896, 0.5317]], "relaxed_in": "r²SCAN+rVV10", "starting_structure": "a measured one from the Crystallography Open Database"}, "ground_state": {"method": "r²SCAN+rVV10", "program": "dft", "energy_above_hull_meV_per_atom": 390, "band_gap_eV": 3.14, "magnetic_order": "none"}, "notes_on_the_results": {"notes": ["Spin–orbit coupling doesn't change the gap in r²SCAN on this structure, and so is taken not to change HSE06's."]}, "run_times": {"this_property": ["HSE06 single point with band energies (68 atoms, 12 k-points, bands at 6 k-points): 48 s on 32 vCPUs (Intel Xeon).", "r²SCAN single point, 2 runs (68 atoms): 10 s (18 k-points) and 47 s (72 k-points) on 16 vCPUs (Intel Xeon).", "r²SCAN single point with band energies, 2 runs (68 atoms, 18 k-points): 25 s (bands at 24 k-points) and 27 s (bands at 89 k-points) on 16 vCPUs.", "r²SCAN+SOC single point with band energies (68 atoms, 18 k-points, with a search for the band edges over many further k-points): 58 s on 16 vCPUs (Intel Xeon).", "Together these used 70 vCPU-minutes.", "Of these, the runs added for a study of the band edges with spin–orbit coupling (methods run: r²SCAN, r²SCAN+SOC) used 45 vCPU-minutes.", "A calculation may also rest on runs that weren't added for it."]}}